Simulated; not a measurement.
{"formula": "C13H12AgN3O3", "space_group": "P-1", "property": "orbital make-up of the electronic states", "method": {"name": "r²SCAN+rVV10, with Löwdin's projections of the states", "program": "our DFT code", "known_error": "In our tests on 61 crystals, our DFT code and VASP agreed within 0.05 eV on a centre and 1 point on a share nine times in ten, but another choice of orbitals often changes a share by 10 to 60% of itself, and typically moves a centre by 0.1 eV, or by 0.3 for an early metal's d and 0.7 for a metal's p."}, "notes": ["Our DFT code projects the states on free atoms' orbitals, made orthogonal by Löwdin's method, and our own script averages over energy, so counts and shares are approximate.", "A shell's centre is the mean energy of the middle 80% of its filled states, over all its element's atoms, and its marks are the means around their 10% and 90% points. Its count includes its share of the bonds, so a formally empty shell has one too.", "Energies are from the valence-band top, and states are counted down to −12 eV. A shell may have gaps between its marks, so its centre is a mean and needn't be a level. Weight in a distant band can pull a mark far out, and the centre too.", "The shares of the highest filled and the lowest empty state are means over any states that are degenerate with them. Those within 0.3 eV can differ, since a flatter band nearby can outweigh that state.", "The rest of the states lies in shells that aren't named, such as most elements' outer s, or in no orbital, as between the atoms. Most metals' empty p shells aren't projected on, so their neighbours' counts and shares take in part of that weight.", "The remaining notes are on the crystal's structure and ground state.", "r²SCAN+rVV10 puts Cu's and Ag's filled d levels too high, so such a compound's gap is typically 0.6 to 1.1 eV too narrow, and can close."], "caution": "Some of these results are doubtful; see the notes after them.", "values": {"filled_shells": {"Ag 4d": {"electrons_per_atom": 9.9, "centre_eV": -1.5, "lower_mark_eV": -3.3, "upper_mark_eV": -0.3}, "C 2p": {"electrons_per_atom": 2.6, "centre_eV": -5.69, "lower_mark_eV": -9.7, "upper_mark_eV": -2.1}, "O 2p": {"electrons_per_atom": 4.7, "centre_eV": -3.55, "lower_mark_eV": -7.2, "upper_mark_eV": -0.7}, "N 2p": {"electrons_per_atom": 3.5, "centre_eV": -5.41, "lower_mark_eV": -10.2, "upper_mark_eV": -1.5}, "H 1s": {"electrons_per_atom": 0.6, "centre_eV": -6.4, "lower_mark_eV": -10.1, "upper_mark_eV": -3.9}}, "shares_within_0.3_eV_of_the_valence_band_top_percent": {"Ag 4d": 48, "O 2p": 31, "N 2p": 11, "C 2p": 4, "H 1s": 2, "the rest": 5}, "shares_within_0.3_eV_of_the_conduction_band_bottom_percent": {"C 2p": 65, "N 2p": 21, "O 2p": 9, "Ag 4d": 1, "the rest": 4}, "shares_of_the_highest_filled_state_percent": {"Ag 4d": 44, "O 2p": 35, "N 2p": 11, "C 2p": 3, "H 1s": 1, "the rest": 5}, "shares_of_the_lowest_empty_state_percent": {"C 2p": 64, "N 2p": 20, "O 2p": 10, "Ag 4d": 1, "the rest": 4}}, "structure": {"cell": {"a": 7.065, "b": 8.597, "c": 10.981, "alpha": 102.43, "beta": 93.87, "gamma": 109.19}, "sites": [["Ag", "2i", 0.1052, 0.1927, 0.4174], ["C", "2i", 0.0716, 0.3582, 0.6936], ["C", "2i", 0.1011, 0.4783, 0.8064], ["C", "2i", 0.2097, 0.649, 0.8142], ["C", "2i", 0.2283, 0.0684, 0.1454], ["C", "2i", 0.2323, 0.7766, 0.9362], ["C", "2i", 0.2609, 0.0747, 0.0217], ["C", "2i", 0.2567, 0.5619, 0.5998], ["C", "2i", 0.2606, 0.3517, 0.1989], ["C", "2i", 0.2894, 0.6906, 0.7081], ["C", "2i", 0.2945, 0.2295, 0.9892], ["C", "2i", 0.3027, 0.0646, 0.6157], ["C", "2i", 0.2953, 0.3698, 0.079], ["C", "2i", 0.5066, 0.2058, 0.6575], ["O", "2i", 0.2003, 0.0179, 0.7009], ["O", "2i", 0.227, 0.734, 0.0363], ["O", "2i", 0.2397, 1.0027, 0.5], ["N", "2i", 0.1481, 0.3985, 0.5911], ["N", "2i", 0.2271, 0.2047, 0.231], ["N", "2i", 0.2546, 0.936, 0.9259], ["H", "2i", 0.0165, 0.7751, 0.3179], ["H", "2i", 0.0343, 0.44, 0.886], ["H", "2i", 0.2007, 0.952, 0.1751], ["H", "2i", 0.2482, 0.9585, 0.8372], ["H", "2i", 0.2558, 0.4572, 0.2714], ["H", "2i", 0.3194, 0.591, 0.5165], ["H", "2i", 0.3159, 0.2354, 0.8932], ["H", "2i", 0.3179, 0.4909, 0.0567], ["H", "2i", 0.3785, 0.8196, 0.7079], ["H", "2i", 0.3869, 0.8173, 0.4051], ["H", "2i", 0.4325, 0.7794, 0.245], ["H", "2i", 0.4831, 0.3233, 0.6506]], "relaxed_in": "r²SCAN+rVV10", "starting_structure": "a measured one from the Crystallography Open Database"}, "ground_state": {"method": "r²SCAN+rVV10", "program": "our DFT code", "energy_above_hull_meV_per_atom": 218, "magnetic_order": "none"}, "notes_on_the_results": {"notes": ["What a shell has below the lowest energy that is counted, as in the 2s bands of N, O and F, is left out, so its count can be short. That limit may run through a band here, so the marks and centres of N 2p and H 1s may depend on it."]}, "run_times": {"this_property": ["Our DFT code, r²SCAN+rVV10 single point with density of states (64 atoms, 48 k-points, 378-point k-mesh for the density of states): 3.0 min on 16 vCPUs (AMD EPYC)."]}}